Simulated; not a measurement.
{"formula": "GaTa4Se8", "space_group": "F-43m", "property": "shifts of the vibrations at Γ with pressure", "method": {"name": "harmonic modes at Γ, from force constants by perturbation theory in r²SCAN, in cells with 2% less and more volume, with the shape and atoms relaxed", "program": "The DFT code, with our own scripts for the modes and their slopes", "known_error": "In our only test on a metal, Sb, the slope was nearly twice the measured one, while in 14 insulators without moments, half of 62 measured slopes, all under 10 cm⁻¹ per GPa, were met within 0.4."}, "notes": ["A Grüneisen parameter is −d ln ν/d ln V, and a slope is that times the frequency over the bulk modulus, both at zero pressure and 0 K.", "A line whose frequency is imaginary or zero is given no shift.", "In our tests, two codes' Grüneisen parameters differed by up to 0.15 for lines above 170 cm⁻¹, and mostly by up to 0.4 for those from 90 to 150, and none under 90 was compared. For a line near 90 cm⁻¹ that pressure softens fast, they were −5.9 and −4.4.", "A negative frequency is an imaginary one.", "The k-points can move a metal's low modes far: in our tests a denser mesh raised one by half in one metal, and made a large imaginary one real in another.", "The values leave out spin–orbit coupling."], "caution": "Some of these results are doubtful; see the notes after them.", "structure": {"cell": {"a": 10.442}, "sites": [["Ga", "4a", 0, 0, 0], ["Ta", "16e", 0.3979, 0.3979, 0.3979], ["Se", "16e", 0.1348, 0.1348, 0.1348], ["Se", "16e", 0.6352, 0.6352, 0.6352]], "relaxed_in": "r²SCAN", "starting_structure": "a measured one from the Crystallography Open Database"}, "values": {"highest_mode_slope_cm-1_per_GPa": null, "highest_mode_gruneisen_parameter": null, "least_gruneisen_parameter_of_modes_from_50_cm-1": null, "modes": [{"frequency_cm-1": -86, "symmetry": "T2", "allowed_in": "Raman and infrared", "gruneisen_parameter": null, "slope_cm-1_per_GPa": null, "kinetic_energy_and_motion": "Ta 70%, Se 28%"}, {"frequency_cm-1": 75, "symmetry": "E", "allowed_in": "Raman", "gruneisen_parameter": null, "slope_cm-1_per_GPa": null, "kinetic_energy_and_motion": "Ta 73%, Se 27%"}, {"frequency_cm-1": 80, "symmetry": "T1", "allowed_in": "neither Raman nor infrared", "gruneisen_parameter": null, "slope_cm-1_per_GPa": null, "kinetic_energy_and_motion": "Ta 56%, Se 44%"}, {"frequency_cm-1": 115, "symmetry": "T2", "allowed_in": "Raman and infrared", "gruneisen_parameter": null, "slope_cm-1_per_GPa": null, "kinetic_energy_and_motion": "Se 50%, Ga 37%"}, {"frequency_cm-1": 146, "symmetry": "T1", "allowed_in": "neither Raman nor infrared", "gruneisen_parameter": null, "slope_cm-1_per_GPa": null, "kinetic_energy_and_motion": "Se 100%; stretches Ta–Se"}, {"frequency_cm-1": 158, "symmetry": "E", "allowed_in": "Raman", "gruneisen_parameter": null, "slope_cm-1_per_GPa": null, "kinetic_energy_and_motion": "Se 98%"}, {"frequency_cm-1": 178, "symmetry": "A1", "allowed_in": "Raman", "gruneisen_parameter": null, "slope_cm-1_per_GPa": null, "kinetic_energy_and_motion": "Ta 86%"}, {"frequency_cm-1": 178, "symmetry": "T2", "allowed_in": "Raman and infrared", "gruneisen_parameter": null, "slope_cm-1_per_GPa": null, "kinetic_energy_and_motion": "Se 83%; stretches Ta–Se"}, {"frequency_cm-1": 197, "symmetry": "T1", "allowed_in": "neither Raman nor infrared", "gruneisen_parameter": null, "slope_cm-1_per_GPa": null, "kinetic_energy_and_motion": "Se 56%, Ta 44%; stretches Ta–Se"}, {"frequency_cm-1": 198, "symmetry": "T2", "allowed_in": "Raman and infrared", "gruneisen_parameter": null, "slope_cm-1_per_GPa": null, "kinetic_energy_and_motion": "Se 73%, Ta 27%"}, {"frequency_cm-1": 210, "symmetry": "E", "allowed_in": "Raman", "gruneisen_parameter": null, "slope_cm-1_per_GPa": null, "kinetic_energy_and_motion": "Se 76%, Ta 24%; stretches Ta–Se"}, {"frequency_cm-1": 220, "symmetry": "A1", "allowed_in": "Raman", "gruneisen_parameter": null, "slope_cm-1_per_GPa": null, "kinetic_energy_and_motion": "Se 98%"}, {"frequency_cm-1": 233, "symmetry": "T2", "allowed_in": "Raman and infrared", "gruneisen_parameter": null, "slope_cm-1_per_GPa": null, "kinetic_energy_and_motion": "Ga 52%, Se 48%; stretches Ga–Se"}, {"frequency_cm-1": 271, "symmetry": "A1", "allowed_in": "Raman", "gruneisen_parameter": null, "slope_cm-1_per_GPa": null, "kinetic_energy_and_motion": "Se 88%; stretches Ta–Se"}, {"frequency_cm-1": 278, "symmetry": "T2", "allowed_in": "Raman and infrared", "gruneisen_parameter": null, "slope_cm-1_per_GPa": null, "kinetic_energy_and_motion": "Se 74%, Ta 25%; stretches Ta–Se"}], "bulk_modulus_GPa": 81}, "ground_state": {"method": "r²SCAN", "program": "dft", "energy_above_hull_meV_per_atom": 2, "magnetic_order": "none"}, "notes_on_the_results": {"notes": ["If it's really a metal, free electrons largely hide the infrared lines.", "An imaginary frequency means that in r²SCAN the crystal would distort along that vibration. Moving the atoms along the vibration at 86i cm⁻¹ would lower the space group to R3m or Imm2, or further, depending on how its components are combined.", "No shift counts as a value, since the structure is unstable as calculated.", "Its harmonic spectrum, by frozen waves, has a mode of 89i cm⁻¹ at L, so the crystal may distort at 0 K, and all of this is for the undistorted structure.", "The remaining notes are on the crystal's structure and ground state.", "The ground state's Fermi level lies about 0.3 eV above a gap of about 0.4 eV, with 1 electron between them for every 13 atoms."]}, "run_times": {"this_property": ["r²SCAN relaxation in a fixed cell, 3 runs (13 atoms, 7×7×7 k-mesh): from 10 s (2 steps) to 26 s (4 steps) on 16 vCPUs, summing to 55 s.", "r²SCAN DFPT Γ-point phonons with their ground state, 3 runs (13 atoms, 7×7×7 k-mesh): 12 to 13 min each on 16 vCPUs (AMD EPYC), summing to 37 min.", "Together these used 10 vCPU-hours."]}}